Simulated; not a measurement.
{"formula": "Mn3Si", "space_group": "Fm-3m", "property": "a calculation that gave no result", "of": "relaxed structure and ground state", "method": {"name": "vdW-DF2", "program": "VASP 6.6.1", "in_general": "The crystal is relaxed with density functional theory in VASP, a plane-wave PAW code, using vdW-DF2, a nonlocal van der Waals functional, with spin. DFT starts from a learned potential's guess (PET-MAD or PET-OMat) where that lies near the starting structure, and from the starting structure too where the guess goes far. A few collinear magnetic orders are tried wherever a moment survives, and the relaxation keeps the starting symmetry unless such an order lowers it. All this is at 0 K, for perfectly ordered crystals, without zero-point energy, spin–orbit coupling or a Hubbard U. VASP gives the energies, forces and stresses, and our own optimiser moves the atoms and the cell, with the stress corrected for the finite cutoff."}, "notes": ["Its times may leave out other runs that it had begun."], "structure": {"relaxed_in": null, "starting_structure": "a measured one from the Crystallography Open Database", "before_relaxation": {"space_group": "Fm-3m", "cell": {"a": 5.722}, "sites": [["Mn", "4a", 0, 0, 0], ["Mn", "8c", 0.25, 0.25, 0.25], ["Si", "4b", 0.5, 0.5, 0.5]]}}, "notes_on_the_results": {"notes": ["The structure did not settle into a minimum."]}, "run_times": {"this_calculation": ["VASP, vdW-DF2 single point (4 atoms, 5×5×5 k-mesh, spin-polarised, light settings): 24 s on 16 vCPUs (AMD EPYC).", "The learned potential PET-OMat, finite-difference Hessian to precondition DFT's relaxation, 5 runs (4 atoms): 7 to 13 s each on 4 vCPUs (AMD EPYC), summing to 52 s.", "VASP, vdW-DF2 relaxation, unconverged, 5 runs (4 atoms, 432 k-points, spin-polarised, 26 steps): 8.2 to 22 min each on 16 vCPUs, summing to 83 min.", "Together these used 22 vCPU-hours."]}}